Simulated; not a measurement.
{"kind": "a ferroelectric domain wall's energy and its barrier to moving", "material": "CuBr", "phase": "wurtzite (P6₃mc), whose non-polar parent has flat hexagonal layers. That phase is assumed, and needn't be the stable one, nor switch in practice", "condition": "on its own relaxed lattice", "wall": "180° wall on (31-40), an IDB* with a kink every 3½ cells, whose step moves those kinks", "method": "Plane-wave PAW DFT at 0 K, with no applied field and no zero-point energy, in our DFT code, whose builds are named with the runs below. The main method is r²SCAN+rVV10, on whose forces the structures were relaxed. The periodic cell has 140 sites and two walls, and is 33 Å long. Its first two vectors are the single domain's, and its third was free. The two domains were joined at a plane and relaxed, from 3 starts. The learned potential PET-MAD then relaxed 15 shaken or shifted copies of one wall, and DFT tried 3 of the other forms that it found. In these soft halides the lower structures that such a search finds are mostly no single flat wall, as further rows reverse or cations leave their columns, though some are another form of one. So the wall was kept as the plain join relaxed, in every method. The step is a climbing elastic band of 9 images, on which one wall moves by 0.95 Å to its next like place, everywhere at once. PET-MAD relaxed 4 starting paths, and DFT 1 of them, with steps that the potential proposed. All that was done again in r²SCAN and PBEsol, each from its own relaxed crystal. The values in LDA and HSE06 are single points on the main method's structures, stretched to each one's own lattice, which tend to agree better than separate relaxations would. Our DFT code's energies are on a 3×2×1 k-mesh through Γ, where the relaxations had it shifted, at a cutoff of 450 eV (360 in HSE06). Its search for lower electronic states was on for each of those points, which were closed shells, without spin. A real wall moves far more easily, by small nuclei and with the help of heat.", "numerical_checks": "In a few early wurtzites and PbTiO₃, VASP's wall energies and barriers on the same structures lay within 3% of these. In 19 walls a search three times as wide changed no energy by over 0.1%, and lowered no barrier by over 3.4 mJ/m² (7%). In short cells of 17 wurtzites and PbTiO₃ the RPA's wall energies lay 3 to 14% over r²SCAN's, and its barriers within 9%. In AgI, CuI and CuBr its energies were 25 to 290% higher, and its barriers up to 41%. In nine fluorites its energies lay within 3%, but for the Pbca wall's, which were about 10 mJ/m² (35 to 71%) lower, and its barriers were up to 54% higher. In longer cells GaN's values moved by under 1%, and the energy and barrier of PbTiO₃'s 90° wall by 1.5 and 11%.", "series": ["Domain walls in CuBr, on its own relaxed lattice, changing the wall", "The 180° wall on (31-40), an IDB* with a kink every 3½ cells, whose step moves those kinks, in bulk CuBr that is strained across its polar axis, changing the biaxial strain", "The 180° wall on (31-40), an IDB* with a kink every 3½ cells, whose step moves those kinks, in crystals of the wurtzite family on their own lattices, changing the crystal"], "lab_check": "No measured barrier or binding energy was found, nor any directly measured wall energy, so those are unchecked. The main method met five of six marks on walls' structure and gap, which were set beforehand. At GaN's (10-10) wall one domain's Ga layers lie 7.5 pm along c from the other's N layers, against a measured 8 ± 1 (7% less), and the wall expands by 4.7 pm, against 0 ± 4, which is the miss (1.7% of the planes' spacing; Labat et al., doi:10.1021/acsnano.5b03857). That plane is lower than (11-20), as is seen. The gap there is unchanged within 0.4%, where luminescence suggests a fall of 0.55% (arXiv:1607.04036). That met its mark only barely, so small changes of a gap shouldn't be trusted. In GaN with 31% Sc, the steps between facing columns are 2% larger for the metals, and 15% smaller for N, than those imaged in a film that its authors modelled at that share (arXiv:2312.08645).", "doubts": ["Some of these results are doubtful; see the notes after them."], "wall_energy_mJ_per_m2": {"r²SCAN+rVV10": 10.9, "r²SCAN": 15.8, "PBEsol": 9.8, "LDA": 17.6, "HSE06": 72.2}, "lower_structures_that_aren't_counted": "The search, or a dip in a band, lowered the cell by 25 mJ/m² in r²SCAN+rVV10, 6 mJ/m² in r²SCAN and 19 mJ/m² in PBEsol, so the plain join is only metastable there.", "barrier_to_one_step_mJ_per_m2": {"r²SCAN+rVV10": 23.6, "r²SCAN": 23.1, "PBEsol": 27.0, "LDA": 33.7, "HSE06": 21.6}, "agreement": "The methods agree on the sign of the wall's energy, and span 86% of the largest value. The methods agree on the sign of the barrier, and span 36% of the largest value.", "frame": "The wall lies in the xy plane, with the domain A above it and B below, and a step moves it upwards, so that B grows. From the non-polar parent, A's cations are shifted against its anions towards +x, and B's towards −x, and at a 90° wall both towards +z as well. A row is a line of atoms along x.", "in_r²SCAN+rVV10": {"single_domain": {"lattice_Å": {"a": 3.951, "c": 6.55}, "change_of_polarisation_as_the_wall_passes_by_Berry_phases_µC_per_cm2": 60.5}, "expansion_across_the_wall_pm": -5, "offset_of_A's_cation_lattice_from_B's_along_x_and_y_pm": [198, -2], "rows_across_the_wall": {"columns": "element, height above the wall (Å), shift along x (Å) from the middle of its three anions in the basal plane and the two along c", "rows": ["Cu -7.8 -0.855", "Cu -7.4 -0.856", "Cu -6.8 -0.854", "Cu -6.5 -0.855", "Cu -5.9 -0.859", "Cu -5.5 -0.855", "Cu -4.9 -0.858", "Cu -4.6 -0.861", "Cu -4.0 -0.857", "Cu -3.6 -0.847", "Cu -3.0 -0.841", "Cu -2.7 -0.836", "Cu -2.1 -0.931", "Cu -1.7 -0.837", "Cu -1.1 -0.936", "Cu -0.8 -0.912", "Cu -0.2 -0.920", "Cu 0.2 0.920", "Cu 0.8 0.912", "Cu 1.1 0.936", "Cu 1.7 0.836", "Cu 2.1 0.931", "Cu 2.7 0.836", "Cu 3.0 0.841", "Cu 3.6 0.847", "Cu 4.0 0.856", "Cu 4.6 0.861", "Cu 4.9 0.858", "Cu 5.5 0.855", "Cu 5.9 0.859", "Cu 6.5 0.855", "Cu 6.8 0.854", "Cu 7.4 0.855", "Cu 7.8 0.854", "Cu 8.4 0.856"]}, "bonds_and_charges": {"about": "An ion's neighbours are the counter-ions within 1.27 times the mean of its three shortest bonds.", "in_a_domain": {"Cu": {"ions_by_number_of_neighbours": {"4": 2}, "shortest_mean_longest_bond_Å": [2.42, 2.432, 2.437], "least_and_most_Bader_charge": [0.53, 0.53]}, "Br": {"least_and_most_Bader_charge": [-0.53, -0.53]}}, "within_2.9_Å_of_the_wall": {"Cu": {"ions_by_number_of_neighbours": {"4": 12}, "shortest_mean_longest_bond_Å": [2.414, 2.446, 2.509], "least_and_most_Bader_charge": [0.51, 0.53]}, "Br": {"least_and_most_Bader_charge": [-0.53, -0.52]}}, "the_same_at_the_top_of_the_step": {"Cu": {"ions_by_number_of_neighbours": {"3": 1, "4": 12}, "shortest_mean_longest_bond_Å": [2.355, 2.442, 2.578], "least_and_most_Bader_charge": [0.5, 0.53]}, "Br": {"least_and_most_Bader_charge": [-0.54, -0.5]}}}, "step": {"wall's_area_in_the_cell_Å2": 93.3, "images'_energies_meV": [0, 18, 91, 139, 54, -26, 57, 139, 90, 17, 0], "share_of_the_step's_dipole_by_formal_charges": [0.0, 0.01, 0.08, 0.16, 0.33, 0.5, 0.68, 0.84, 0.93, 0.99, 1.0], "furthest_move": "Cu, by 1.96 Å", "order": "The cell's 2 moving rows go one after another."}}, "in_r²SCAN": {"lattice_Å": {"a": 3.982, "c": 6.58}, "change_of_polarisation_as_the_wall_passes_by_Berry_phases_µC_per_cm2": 59.3}, "in_PBEsol": {"lattice_Å": {"a": 3.936, "c": 6.495}, "change_of_polarisation_as_the_wall_passes_by_Berry_phases_µC_per_cm2": 60.4}, "band_edges": {"about": "On the k-mesh, with the potentials lined up in the middles of the domains.", "r²SCAN+rVV10": {"gap_of_a_single_domain_eV": 0.919, "gap_of_the_cell_with_walls_eV": 0.931, "shifts_of_its_valence_and_conduction_edges_eV": [-0.04, -0.03]}, "HSE06": {"gap_of_a_single_domain_eV": 2.195, "gap_of_the_cell_with_walls_eV": 2.185, "shifts_of_its_valence_and_conduction_edges_eV": [-0.04, -0.05]}}, "structure_in_r²SCAN+rVV10": {"about": "The atoms within 5.5 Å of the plane where the domains were joined, in Å.", "cell": [[6.55, 0.0, 0.0], [0.0, 14.246, 0.0], [0.002, 8.18, 33.1]], "atoms": ["Br 3.047 10.842 -5.499", "Cu 2.191 -1.211 -4.865", "Br -0.228 -1.205 -4.874", "Cu -1.083 7.029 -4.568", "Br 3.049 7.011 -4.559", "Cu 2.194 9.199 -3.910", "Br -0.225 9.212 -3.917", "Cu -1.070 3.228 -3.628", "Br 3.060 3.160 -3.625", "Cu 2.215 5.339 -2.987", "Br -0.208 5.394 -2.983", "Cu -1.068 -0.656 -2.652", "Br 3.056 -0.667 -2.655", "Cu 2.167 1.523 -2.029", "Br -0.251 1.548 -2.062", "Cu -1.065 9.730 -1.684", "Br 3.060 9.747 -1.701", "Cu 2.165 11.937 -1.064", "Br -0.249 11.936 -1.082", "Cu -1.086 5.865 -0.743", "Br 3.038 5.928 -0.776", "Cu 2.182 8.123 -0.088", "Br -0.237 8.077 -0.123", "Cu 0.905 2.051 0.084", "Br 3.325 2.098 0.121", "Cu 4.173 4.310 0.738", "Br 0.050 4.247 0.771", "Cu 0.922 12.483 1.065", "Br 3.336 12.485 1.082", "Cu 4.152 0.445 1.683", "Br 0.027 0.428 1.699", "Cu 0.921 8.653 2.026", "Br 3.339 8.628 2.057", "Cu 4.156 10.831 2.652", "Br 0.031 10.842 2.656", "Cu 0.872 4.837 2.982", "Br 3.295 4.781 2.978", "Cu 4.157 6.947 3.623", "Br 0.027 7.016 3.621", "Cu 0.893 0.974 3.908", "Br 3.312 0.963 3.916", "Cu 4.170 3.147 4.563", "Br 0.038 3.164 4.553", "Cu 0.896 11.384 4.867", "Br 3.315 11.379 4.874", "Br 0.041 13.577 5.499"]}, "notes_on_the_results": {"doubts": ["The values are those of the plain join, though the search found a lower structure in at least one functional.", "In r²SCAN+rVV10: The band passes a form that lies at least 26 meV below both its ends (16% of its height), which the values leave out.", "In PBEsol: The band passes a form that lies at least 36 meV below both its ends (19% of its height), which the values leave out.", "A barrier is its band's top over that join, and the images can step over a well. "]}, "run_times": ["r²SCAN+rVV10 relaxation of the unit cell in our DFT code, with starts or steps proposed by the learned potential PET-MAD, and its Berry phases (4 atoms): 62 s on 8 vCPUs (Intel Xeon).", "r²SCAN+rVV10 relaxations and elastic bands of a clean wall in our DFT code, with starts or steps proposed by the learned potential PET-MAD, 2 runs (140 atoms): 2,501 to 12,834 s each on 16 vCPUs (AMD EPYC, Intel Xeon).", "r²SCAN+rVV10 single points in our DFT code, with a search for lower electronic states (140 atoms): 519 s on 16 vCPUs (AMD EPYC).", "LDA relaxation of the unit cell in our DFT code, with starts or steps proposed by the learned potential PET-MAD, and its Berry phases (4 atoms): 103 s on 8 vCPUs (Intel Xeon).", "LDA single points in our DFT code, with a search for lower electronic states (140 atoms): 138 s on 16 vCPUs (AMD EPYC).", "HSE06 relaxation of the unit cell in our DFT code, with starts or steps proposed by the learned potential PET-MAD (4 atoms): 84 s on 8 vCPUs (Intel Xeon).", "HSE06 single points in our DFT code, with a search for lower electronic states (140 atoms): 93 s on one H100.", "r²SCAN relaxation of the unit cell in our DFT code, with starts or steps proposed by the learned potential PET-MAD, and its Berry phases (4 atoms): 36 s on 8 vCPUs (AMD EPYC).", "r²SCAN relaxations and elastic bands of a clean wall in our DFT code, with starts or steps proposed by the learned potential PET-MAD, 2 runs (140 atoms): 2,213 to 10,733 s each on 16 vCPUs (AMD EPYC, Intel Xeon).", "r²SCAN single points in our DFT code, with a search for lower electronic states (140 atoms): 492 s on 16 vCPUs (AMD EPYC).", "PBEsol relaxation of the unit cell in our DFT code, with starts or steps proposed by the learned potential PET-MAD, and its Berry phases (4 atoms): 64 s on 8 vCPUs (Intel Xeon).", "PBEsol relaxations and elastic bands of a clean wall in our DFT code, with starts or steps proposed by the learned potential PET-MAD, 2 runs (140 atoms): 2,808 to 6,743 s each on 16 vCPUs (AMD EPYC, Intel Xeon).", "PBEsol single points in our DFT code, with a search for lower electronic states (140 atoms): 360 s on 16 vCPUs (Intel Xeon)."]}